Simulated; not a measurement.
{"material": "amorphous Ni₆₆W₃₄", "family": "amorphous metals", "design": {"base": "Ni", "second": "W", "second_percent": 34, "third": null, "third_percent": 0, "fourth": null, "fourth_percent": 0}, "nominal_atomic_percent": {"Ni": 66.0, "W": 34.0}, "method": "One cell of this glass, which learned potentials quenched from the melt and DFT then relaxed. One cell's values scatter about the glass's. So fast a quench leaves more disorder than a real glass has, and the composition may really crystallise or unmix. VASP then calculated the cells in r²SCAN at one k-point, without spin. A cell counts as relaxed if no force is over 0.15 eV/Å. For the moduli, our DFT code relaxed the atoms of this cell further, to a tolerance of 0.01 eV/Å, in r²SCAN at one k-point, at VASP's volume and with spin treated as in VASP. No atom moved by more than 0.02 Å. Our DFT code then relaxed the atoms again under each of six strains, at ±1%. A cell gives no moduli if an atom then moves by over 0.15 Å. One k-point is coarse for a metal, so a finer mesh could move the moduli either way. The moduli are Voigt's averages, an upper bound. Neighbours are counted within the mean of their solid-angle shells, and their means are over the atoms. The mean bond length averages each kind of bond's median. The formation energy is from the elements' crystals and molecules, whose runs had their own cutoff and k-meshes, with no correction.", "check_against_measurements": {"summary": "Against measurements on amorphous metals, this method's mean error, and its root-mean-square error in a change, were: density 3% high and 9% (31 cases); Young's modulus 9% low and 17% (58 cases, and 2 with no value). Over amorphous materials of all sorts, they were 1% high and 2% for 50 bond lengths, and 1% high and 13% for 53 coordination numbers. No formation energy or thermal conductivity was compared. Magnetisations were compared almost only for alloys rich in Fe, Co and Ni. The spins start parallel, so a dilute alloy can keep a moment here and really be no ferromagnet, as Co₄₅Y₅₅ did, with 0.12 T. Moduli for which DFT relaxed the atoms under strain, as here, weren't compared with measurements. In those that were, a learned potential proposed how the atoms shift, which relaxes them less fully, and so gives stiffer values. So this record's method is probably further below measured moduli, on average, than that comparison shows.", "properties": {"density": {"bar": "missed, with an error in a change of 9%, against a bar of 5.5% and 80% for predicting no change", "least_change_taken_as_resolved": "10%"}, "Young's modulus": {"bar": "unchecked", "least_change_taken_as_resolved": "22%"}}}, "atoms_in_the_cell": {"Ni": 66, "W": 34}, "density_g_per_cm3": 13.53, "youngs_modulus_gpa": 148.566, "mean_coordination": 12.18, "mean_bond_length_angstrom": 2.591, "formation_energy_ev_per_atom": 0.172, "bulk_modulus_gpa": 254.177, "shear_modulus_gpa": 52.962, "failures": [], "structure_from_the_learned_potential": {"cubic_cell_side_angstrom": 10.751, "positions_angstrom": {"Ni": [[7.838, 1.93, 5.418], [3.801, 10.325, 0.856], [3.269, 9.911, 5.564], [1.005, 7.085, 4.267], [3.98, 2.761, 4.595], [0.31, 2.392, 1.412], [0.048, 0.349, 8.642], [2.546, 1.484, 1.806], [3.35, 5.813, 2.167], [5.478, 6.943, 9.733], [2.766, 0.836, 4.139], [6.352, 0.914, 9.583], [9.382, 6.332, 4.275], [9.591, 10.148, 2.709], [6.858, 7.271, 0.953], [8.331, 9.242, 0.788], [1.606, 2.685, 5.361], [0.862, 5.576, 2.459], [9.973, 2.759, 4.865], [4.342, 4.309, 9.643], [7.427, 5.708, 2.953], [3.825, 8.127, 6.734], [9.551, 1.476, 7.002], [5.436, 4.685, 3.632], [10.526, 4.527, 0.624], [8.047, 3.44, 7.374], [9.21, 6.847, 0.313], [2.242, 8.765, 10.617], [1.438, 8.509, 6.203], [6.119, 7.54, 7.277], [8.854, 1.743, 2.85], [7.143, 6.984, 5.089], [5.38, 7.111, 3.084], [4.037, 3.395, 2.301], [8.784, 2.01, 9.212], [2.101, 9.909, 8.166], [2.771, 2.514, 9.22], [9.454, 0.37, 4.924], [2.2, 7.856, 2.184], [10.653, 6.734, 6.443], [7.971, 4.921, 0.914], [3.944, 8.568, 9.108], [7.094, 1.241, 7.421], [3.701, 9.491, 3.102], [5.942, 9.428, 2.074], [7.428, 5.789, 9.615], [1.025, 2.32, 7.626], [5.044, 2.364, 8.221], [10.12, 8.935, 7.538], [8.761, 2.749, 0.714], [1.363, 9.482, 3.963], [2.091, 6.072, 6.347], [1.664, 7.53, 8.483], [6.441, 3.115, 1.637], [0.317, 2.622, 9.828], [10.193, 6.735, 8.774], [1.109, 10.063, 1.663], [3.248, 6.298, 10.48], [7.161, 0.725, 1.156], [3.283, 7.536, 4.448], [3.956, 0.317, 9.274], [6.407, 2.523, 3.798], [1.638, 3.319, 3.072], [5.784, 3.245, 6.01], [0.416, 4.799, 4.718], [4.392, 7.901, 1.002]], "W": [[9.341, 4.459, 9.335], [0.947, 6.611, 0.178], [4.894, 5.977, 5.626], [5.447, 0.756, 5.468], [5.483, 10.022, 7.664], [0.84, 0.164, 6.154], [1.753, 0.562, 10.386], [3.78, 6.237, 8.119], [6.071, 4.864, 7.769], [9.493, 4.158, 2.839], [6.796, 3.342, 9.959], [9.875, 8.684, 4.982], [10.438, 4.196, 6.92], [7.889, 8.035, 9.11], [10.508, 7.925, 2.234], [7.89, 8.15, 3.1], [3.192, 1.242, 6.856], [7.318, 10.739, 3.752], [4.556, 2.076, 0.183], [8.402, 10.432, 8.907], [2.288, 3.942, 0.62], [3.345, 3.869, 7.025], [1.459, 4.834, 8.897], [10.543, 8.937, 10.1], [5.4, 5.272, 0.977], [7.782, 4.426, 5.079], [5.927, 9.417, 10.396], [0.503, 1.119, 3.427], [9.8, 0.542, 0.457], [5.525, 8.909, 4.844], [2.852, 4.948, 4.352], [4.882, 0.968, 2.683], [8.356, 6.18, 7.042], [7.719, 9.474, 6.375]]}}, "structure_relaxed_by_dft": {"cubic_cell_side_angstrom": 10.751, "positions_angstrom": {"Ni": [[7.856, 1.995, 5.379], [3.782, 10.334, 0.866], [3.292, 9.924, 5.552], [0.993, 7.119, 4.262], [3.947, 2.69, 4.605], [0.325, 2.442, 1.391], [0.017, 0.409, 8.628], [2.54, 1.531, 1.797], [3.366, 5.839, 2.227], [5.466, 7.04, 9.774], [2.761, 0.794, 4.086], [6.423, 0.913, 9.556], [9.387, 6.356, 4.276], [9.613, 10.198, 2.745], [6.875, 7.282, 0.973], [8.337, 9.288, 0.825], [1.589, 2.697, 5.364], [0.839, 5.622, 2.444], [9.962, 2.849, 4.828], [4.395, 4.335, 9.659], [7.447, 5.701, 2.946], [3.811, 8.133, 6.767], [9.648, 1.675, 6.976], [5.464, 4.701, 3.675], [10.541, 4.566, 0.581], [7.993, 3.411, 7.362], [9.225, 6.834, 0.35], [2.245, 8.783, 10.6], [1.451, 8.537, 6.196], [6.124, 7.491, 7.33], [8.825, 1.799, 2.863], [7.165, 6.985, 5.09], [5.377, 7.104, 3.108], [4.066, 3.401, 2.338], [8.812, 1.989, 9.216], [2.068, 9.964, 8.187], [2.831, 2.569, 9.254], [9.464, 0.438, 4.978], [2.189, 7.893, 2.151], [10.646, 6.765, 6.468], [8.006, 4.936, 0.897], [3.946, 8.638, 9.124], [7.133, 1.21, 7.349], [3.742, 9.467, 3.118], [5.958, 9.431, 2.105], [7.322, 5.811, 9.628], [1.11, 2.34, 7.651], [5.078, 2.354, 8.211], [10.132, 8.993, 7.526], [8.787, 2.767, 0.712], [1.359, 9.497, 3.949], [2.102, 6.095, 6.38], [1.674, 7.58, 8.466], [6.502, 3.177, 1.67], [0.364, 2.707, 9.812], [10.208, 6.756, 8.803], [1.143, 10.148, 1.662], [3.279, 6.291, 10.535], [7.168, 0.752, 1.179], [3.264, 7.509, 4.465], [3.982, 0.355, 9.286], [6.375, 2.49, 3.781], [1.629, 3.37, 3.082], [5.751, 3.246, 5.987], [0.452, 4.863, 4.752], [4.408, 7.922, 1.032]], "W": [[9.282, 4.475, 9.282], [0.97, 6.643, 0.156], [4.906, 6.039, 5.658], [5.465, 0.72, 5.44], [5.5, 9.994, 7.669], [0.882, 0.212, 6.157], [1.739, 0.609, 10.361], [3.774, 6.263, 8.174], [6.06, 4.843, 7.775], [9.545, 4.208, 2.796], [6.81, 3.334, 9.966], [9.914, 8.727, 4.989], [10.455, 4.241, 6.951], [7.965, 8.043, 9.193], [10.502, 8.003, 2.236], [7.878, 8.175, 3.126], [3.234, 1.228, 6.857], [7.368, 10.728, 3.77], [4.634, 2.102, 0.223], [8.4, 10.415, 8.895], [2.318, 3.964, 0.636], [3.353, 3.881, 7.051], [1.491, 4.878, 8.909], [10.543, 8.969, 10.151], [5.412, 5.283, 1.01], [7.771, 4.499, 5.121], [5.933, 9.458, 10.442], [0.491, 1.192, 3.444], [9.807, 0.567, 0.444], [5.505, 8.856, 4.921], [2.908, 4.905, 4.407], [4.867, 0.941, 2.677], [8.346, 6.187, 7.068], [7.706, 9.417, 6.357]]}}, "run_times": ["tight r²SCAN relaxation in our DFT code, 6 runs (100 atoms): 26 to 65 s each on 16 vCPUs (AMD EPYC).", "r²SCAN relaxations in our DFT code at a strain of each sign, 31 runs (100 atoms): 51 to 202 s each on 16 vCPUs (AMD EPYC, Intel Xeon)."]}